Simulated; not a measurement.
{"formula": "Ba2GeAs2", "space_group": "P2_1/c", "property": "point defect", "of": {"defect": "interstitial H"}, "method": {"name": "r²SCAN+rVV10 supercell at one k-point, searched from several starting structures in PBEsol, corrected for its size, and set against HSE06's band edges", "program": "VASP 6.6.1, with our DFT code for the band edges and the permittivity, and pydefect 0.10.1 for the correction", "known_error": "Hydrogen's levels were 0.07 eV from measured ones on average in eight semiconductors; formation energies were 0.5 eV off for Schottky and Frenkel pairs, nearly all in halides, and a like calculation of neutral oxygen vacancies was 0.8 eV off."}, "notes": ["Charges from +3 to −1 were calculated, in a supercell of 60 atoms whose images lie 9.7 Å apart. There, at one mean-value k-point, away from Γ, VASP relaxed 20 defect structures with PBEsol, and then, with r²SCAN+rVV10, the best at each charge that the defect held. A relaxation stops, often at its first step in the second functional, once it is predicted to gain under 4 meV more in the first or 8 meV in the second, and that gain is counted. One that runs out of steps may have up to 50 meV left. The size correction (after Kumagai and Oba) uses a static permittivity of 14.9 to 18.9 by axis.", "H₂ is taken as no richer than at 1000 K and 1 bar, and all else is at 0 K."], "caution": "Some of these results are doubtful; see the notes after them.", "structure": {"cell": {"a": 8.743, "b": 9.69, "c": 7.662, "beta": 106.04}, "sites": [["Ba", "4e", 0.0034, 0.1418, 0.2577], ["Ba", "4e", 0.4824, 0.6625, 0.1022], ["Ge", "4e", 0.3604, 0.0318, 0.9756], ["As", "4e", 0.2363, 0.6003, 0.6637], ["As", "4e", 0.2436, 0.099, 0.6671]], "relaxed_in": "r²SCAN+rVV10", "starting_structure": "a calculated one from the Materials Project"}, "values": {"host_band_gap_eV": 0.91, "stable_charges": [1, 0, -1], "transition_levels": [{"charges": "+1/0", "above_valence_band_eV": 0.38, "below_conduction_band_eV": 0.54}, {"charges": "0/-1", "above_valence_band_eV": 0.55, "below_conduction_band_eV": 0.36}], "formation_energy_with_fermi_level_at_valence_band_top_eV": {"+1": 0.91, "0": 1.29, "-1": 1.84}, "formation_energy_with_fermi_level_in_mid_gap_eV": 1.29, "growth_for_these_energies": {"favours_the_defect": "most", "chemical_potentials_from_elements_at_0_K_eV": {"H": -0.71}, "in_equilibrium_with": ["H₂ gas at 1000 K and 1 bar"]}, "unpaired_electrons": {"+1": 0, "0": 1, "-1": 0}, "capture_of_a_carrier": {"charge_before": 1, "captures": "electron", "zero_phonon_line_eV": 0.54, "relaxation_energy_eV": 0.47, "mean_phonon_energy_meV": null, "huang_rhys_factor": null, "classical_barrier_to_nonradiative_capture_eV": null, "emission_peak_if_radiative_eV": null, "emission_width_at_300_K_eV": null}}, "ground_state": {"method": "r²SCAN+rVV10", "program": "our DFT code", "energy_above_hull_meV_per_atom": 0, "magnetic_order": "none"}, "notes_on_the_results": {"notes": ["Aligned by the mean electrostatic potential, HSE06's valence-band top lies 0.15 eV below r²SCAN+rVV10's, and its conduction-band bottom 0.10 eV above r²SCAN+rVV10's, whose gap is 0.66 eV with the supercell's settings. Unless it is said below, a deep level stays put while those edges move, so its depth changes by that edge's shift.", "At a charge of +1, it has 1 As at 1.53 Å. At a charge of 0, with one unpaired electron and 31% of the atoms' spin on one Ge, it has 1 Ge at 1.64 Å. At a charge of −1, it has 1 Ge at 1.65 Å.", "At a charge of +1 the defect can capture an electron from the conduction-band bottom, which frees 0.54 eV. The atoms then rearrange, by 4.7 amu^½ Å in mass-weighted distance, and give 0.47 eV to phonons, so the emission peaks at 0.07 eV. Of that relaxation, 0.04 eV is the correction for the cell's size, mostly for the ions' polarisation beyond it. The motion and its forces are only those within the cell. An atom moves by 1.5 Å or more, so that distance is too long if a like site lies nearer. By the forces that set off that motion, the phonons' mean energy is 37 meV, and so the Huang–Rhys factor is 13. That makes the band 0.31 eV wide at half its height in the cold, and 0.39 eV at 300 K. The two states' parabolas cross 0.00 eV up, which is the classical barrier to capture without light. Any error in HSE06's gap passes into these energies. One pair of parabolas doesn't describe so long a move, so the phonons' energy, the Huang–Rhys factor and the barrier can't be trusted. By these energies so much of what the capture frees goes to phonons that it would hardly give light, so its peak and width are only for information. In our tests in GaN, this method's emission peaks were 0.15 to 0.9 eV too low.", "The charge 0 is stable by only 0.09 eV, which is within this method's error, so it may not be stable at all. Only its likeliest places were calculated, so a lower one may have been missed. Only the nearest neighbours are listed, so longer bonds may be left out.", "The remaining notes are on the crystal's structure and ground state.", "At its size, the gap in r²SCAN+rVV10 is typically 20 to 40% too narrow, by our tests, and can be under half the real one."]}, "run_times": {"this_property": ["Our DFT code, r²SCAN single point (20 atoms, 16 k-points): 16 s on 4 vCPUs (AMD EPYC).", "Our DFT code, r²SCAN single point (20 atoms, 72 k-points): 14 s on 16 vCPUs (AMD EPYC).", "Our DFT code, r²SCAN single point with band energies, 3 runs (20 atoms, 40 k-points): from 13 s (bands at 29 k-points) to 34 s (bands at 99 k-points) on 16 vCPUs (AMD EPYC), summing to 62 s.", "Our DFT code, HSE06 single point with band energies (20 atoms, 24 k-points, bands at 3 k-points): 4.5 min on 32 vCPUs (AMD EPYC).", "Our DFT code, r²SCAN single point with band energies (20 atoms, 36 k-points, bands at 4 k-points): 10 s on 16 vCPUs (Intel Xeon).", "Our DFT code, r²SCAN DFPT Γ-point phonons, permittivity and Born charges with their ground state (20 atoms, 40 k-points, further k-points of its own for the field's response): 3.9 min on 16 vCPUs (AMD EPYC).", "pydefect, finite-size charge corrections, 21 runs: 2 to 3 s each on 4 vCPUs (AMD EPYC), summing to 45 s.", "Its runs, timed or not, include those on the perfect crystal, and any on an element, but not those behind its hull of competing phases."]}}